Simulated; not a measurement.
{"property": "hyperfine couplings of a paramagnetic defect, as ESR and ENDOR would see them", "host": "wurtzite AlN", "formula": "AlN", "defect": "Sc on a site of Al next to a vacancy of N", "symbol": "Sc_Al–v_N", "charge": -1, "spin_S": "1", "method": "Every coupling is calculated by DFT, and not measured, in the plane-wave PAW program VASP 6.6.1 (a patched build), with the tensors as in Szász, Hornos, Marsman and Gali (Phys. Rev. B 88, 075202). Each is under its method's name: the screened hybrid HSE06; DD-PBE0, an unscreened hybrid with a share of 1/ε∞ = 0.236 of exact exchange (with ε∞ from r²SCAN in our DFT code); the meta-GGA r²SCAN; or the GGA PBEsol. With less exact exchange a trapped carrier tends to spread further. The cell has 160 sites, on r²SCAN's lattice from our DFT code, with the Γ point alone, a cutoff of 400 eV and the PAW files Al_GW, N and Sc_sv. The starting structure and the spin came from an earlier search over sites, shapes and spins, in r²SCAN and HSE06 in our DFT code. HSE06 relaxed it at that spin, aiming at forces under 0.05 eV/Å. Each method was then made self-consistent at that one structure and spin, from HSE06's orbitals. To show the one k-point's error, which is probably smaller in the hybrids, PBEsol was also run on a 2×2×2 Monkhorst–Pack mesh. The contact term includes VASP's perturbative term for the core's polarisation at N and Sc, which VASP finds with a GGA's potential in every method. It leaves out the frozen core's polarisation at Al. No zero-field splitting is given, since this method can't give one for spins on heavier atoms or on separate anions. The calculation is scalar-relativistic, with no spin–orbit coupling, and so has no g shift and no orbital term. It has no vibrations either. Nuclear spins, moments and abundances are from EasySpin's table, after Stone (IAEA INDC(NDS)-0658 and 0650).", "lab_check": "Couplings of a host's own d metal, or of a guest like it, with spin in its d shell are hardly checked, and may be as poor as those of other transition metals. For transition-metal guests' own nuclei, the method missed its check against 28 measured couplings: HSE06's median error in a coupling's size was 39%, with 8 within 30%. DD-PBE0's was 39%, r²SCAN's 51% and PBEsol's 48%. Even the 16 d³ and d⁵ ions of V to Fe, which have little orbital moment, were all too small in size in HSE06, by 30 to 57%. The 5 d⁷ and d⁸ ions of Co, Ni and Cu, whose orbital term is left out, were all too large, by 15 to 216%. For nuclei other than transition-metal guests' own, the method passed its check against 73 measured couplings of 45 centres: HSE06's median error in a coupling's size was 7%, with 65 within 30%. DD-PBE0's was 7%, r²SCAN's 10% and PBEsol's 19%. HSE06's median error in 16 measured quadrupole couplings' sizes was 8%, and 58 of 71 centres had the point group of their source's model. Signs weren't checked, and many of the measured values were read from abstracts or from others' tables. Another 8 measured centres have no finished calculation.", "known_error": "In tests in HSE06 on a few centres, the largest coupling of the atom with the most spin changed by up to 7% in a cell twice as large (5 centres, in SiC, AlN, Si₃N₄ and HfO₂), by up to 3% with a higher cutoff and finer grids (9 centres), and by under 1% when relaxed further (10). In the first two of those tests, weaker couplings changed by up to 11% and 6%. All of those were at the Γ point. For five more centres in smaller cells of InGaZnO₄, In₂O₃ and ZnO, three of them at a mean-value point, the higher cutoff and finer grids changed none by over 4%. In narrower gaps the spin reaches further, and the errors are larger: for Se⁺ in Si, in PBEsol, 512 sites on a mesh changed the nearest Si's coupling by about 20%, and a weaker one by over a factor of two. Each PAW file was tested on a few small radicals or free ions, against all-electron X2C in PySCF in the same functional, with the coupling's operator by our own code. Each isotope below has VASP's error in a for the worst test with s-like spin, and for the worst with pure p or d spin, whose a comes from polarisation alone, where there was such a test. Those errors are percentages of the all-electron HSE06 value, and a positive one lies on the side away from zero. With p or d spin, much of r²SCAN's and PBEsol's difference from HSE06 in a is this error in the core's treatment, so b and the atoms' spins compare the functionals more fairly. The field gradients weren't tested in that way. Quadrupole couplings of B, Zn, Ga, Ge and In may be somewhat off. Searching 61 defects again, with three times the random moves, found a lower state at 7 of their 183 stable charges (4%).", "definitions": "Couplings are for H = S·A·I, with the state's whole spin S, and include the sign of the isotope's magnetic moment. The isotropic part a is the contact term. The axial part b is half of the dipolar principal value of largest size, so an axial tensor has a + 2b along its axis and a − b across it. At g = 2, 28.0 MHz splits a line by 1 mT. Vzz is the electric field gradient's principal value of largest size, and η is |Vxx − Vyy|/|Vzz|. In the methods other than HSE06, b and Vzz are from the principal values whose axes lie nearest to HSE06's. An atom's spin is the net spin, in electrons, of all the space that is nearer to it than to any other atom, so a vacancy's is shared among its neighbours. The parts by angular momentum are those within its PAW sphere, which misses much of a diffuse orbital and can take in some of a neighbour's. Places are in Å from the defect's middle. They and the axes are in the Cartesian frame of the primitive cell below. A small v is a vacancy.", "notes": ["Another state, with S = 0, was relaxed too, and in HSE06 lies 0.15 eV above this one.", "Spin lies in the d shell of Sc. Except in high-spin d⁵ and octahedral d³, the missing orbital term can change its couplings by up to a factor of three, or even their sign.", "The quadrupole coupling of Al may be somewhat too small, through its PAW file."], "structure_in_HSE06": {"in_words": "One Sc lies on a 4-fold site of Al, with 3 N at 2.11 to 2.16 Å. A 4-fold site of N is empty, 1.65 Å from the Sc.", "atoms_as_element_x_y_z_spin": ["Sc -0.69 0.40 0.23 0.66", "Al 2.17 0.50 0.37 0.24", "Al 0.66 -2.14 0.37 0.24", "Al 0.69 -0.40 -2.10 0.25", "N -0.86 2.44 -0.27 0.01", "N -2.55 -0.48 -0.27 0.01", "N -0.87 0.50 2.37 0.02"]}, "spin_on_all_atoms_by_element": {"HSE06": {"Al": 0.92, "N": 0.42, "Sc": 0.66}, "DD-PBE0": {"Al": 0.92, "N": 0.42, "Sc": 0.66}, "r²SCAN": {"Al": 0.9, "N": 0.44, "Sc": 0.66}, "PBEsol": {"Al": 0.92, "N": 0.45, "Sc": 0.63}, "PBEsol on the mesh": {"Al": 0.92, "N": 0.46, "Sc": 0.63}}, "isotopes": {"⁴⁵Sc": {"I": "7/2", "γ/2π_MHz/T": 10.359, "Q_barn": -0.22, "natural_abundance_percent": 100.0, "tests_on_radicals": {"with pure d spin": {"all_electron_a_in_HSE06_MHz": -230, "VASP's_error_percent": {"HSE06": 3, "r²SCAN": -24, "PBEsol": 4}}, "with s-like spin": {"all_electron_a_in_HSE06_MHz": 1569, "VASP's_error_percent": {"HSE06": -4, "r²SCAN": 1, "PBEsol": -4}}, "VASP's_error_in_b_in_HSE06_percent": 13}}, "²⁷Al": {"I": "5/2", "γ/2π_MHz/T": 11.103, "Q_barn": 0.1466, "natural_abundance_percent": 100.0, "tests_on_radicals": {"with s-like spin": {"all_electron_a_in_HSE06_MHz": 640, "VASP's_error_percent": {"HSE06": -1, "r²SCAN": -5, "PBEsol": 0}}, "with pure p spin": {"all_electron_a_in_HSE06_MHz": -118, "VASP's_error_percent": {"HSE06": 4, "r²SCAN": 11, "PBEsol": -4}}, "VASP's_error_in_b_in_HSE06_percent": 0}}, "¹⁴N": {"I": "1", "γ/2π_MHz/T": 3.078, "Q_barn": 0.02044, "natural_abundance_percent": 99.632, "tests_on_radicals": {"with s-like spin": {"all_electron_a_in_HSE06_MHz": 127, "VASP's_error_percent": {"HSE06": 2, "r²SCAN": 13, "PBEsol": 5}}, "with pure p spin": {"all_electron_a_in_HSE06_MHz": 26.2, "VASP's_error_percent": {"HSE06": 6, "r²SCAN": 67, "PBEsol": 22}}, "VASP's_error_in_b_in_HSE06_percent": 3}}}, "about_the_shells": "No symmetry was imposed on the runs. The approximate point group has those of the crystal's operations that keep the nearby atoms within 0.07 Å (0.2 Å in a flexible network, if its bonds match), and the main spins and their couplings within 15%, in HSE06 or on a mesh if one was run. Spins and tensors are averaged over it, since the supercell and its k-point often have less symmetry than the defect. Where they split like nuclei by more than that, the group found is too low. A shell is the nuclei of one element that lie about as far from the defect's middle and whose principal values match within about 5% of the largest, by symmetry or by chance. Its values are their mean, and its place, neighbours and axis are those of one of them. Only the defect's own atoms, those with the most spin and the most strongly coupled are given, and none that lies nearly as close to the defect's image in the next cell. The values are for one frozen structure, whose spin can be gathered on fewer atoms than ESR finds. A real centre that hops or tunnels between like distortions shows their average, and one on another of the host's sites may differ.", "approximate_point_group": "Cs", "shells": [{"nucleus": "⁴⁵Sc", "count": 1, "role": "the defect's own and the one with the most spin in HSE06", "place_Å": "-0.69 0.40 0.23", "neighbours": "3 N at 2.11 to 2.16 Å", "spin_on_each_atom": {"HSE06": 0.66, "DD-PBE0": 0.657, "r²SCAN": 0.659, "PBEsol": 0.63, "PBEsol on the mesh": 0.627}, "spin_in_its_sphere_in_HSE06": {"s": 0.01, "p": 0.057, "d": 0.448}, "core's_part_of_a_in_HSE06_MHz": -38.9, "axial_b_MHz": {"HSE06": 5.56, "DD-PBE0": 5.54, "r²SCAN": 5.05, "PBEsol": 5.34, "PBEsol on the mesh": 5.49}, "principal_values_in_HSE06_MHz": [21.5, 9.05, 0.62], "axis_of_b_in_HSE06": "0.50 0.87 0.00", "quadrupole_coupling_eQVzz/h_MHz": {"HSE06": 12.5, "DD-PBE0": 12.5, "r²SCAN": 12.1, "PBEsol": 11.6, "PBEsol on the mesh": 11.5}, "η_in_HSE06": 0.63}, {"nucleus": "²⁷Al", "count": 2, "place_Å": "2.17 0.50 0.37", "from_the_nearest_atom_with_the_most_spin_Å": 2.87, "neighbours": "3 N at 1.92 to 1.94 Å", "spin_on_each_atom": {"HSE06": 0.242, "DD-PBE0": 0.242, "r²SCAN": 0.238, "PBEsol": 0.234, "PBEsol on the mesh": 0.234}, "spin_in_its_sphere_in_HSE06": {"s": 0.029, "p": 0.044, "d": 0.012}, "isotropic_a_MHz": {"HSE06": 131, "DD-PBE0": 131, "r²SCAN": 131, "PBEsol": 128, "PBEsol on the mesh": 130}, "axial_b_MHz": {"HSE06": 8.94, "DD-PBE0": 8.91, "r²SCAN": 8.99, "PBEsol": 8.13, "PBEsol on the mesh": 8.1}, "principal_values_in_HSE06_MHz": [149, 124, 120], "axis_of_b_in_HSE06": "0.97 0.19 0.13", "quadrupole_coupling_eQVzz/h_MHz": {"HSE06": -3.3, "DD-PBE0": -3.27, "r²SCAN": -3.34, "PBEsol": -2.87, "PBEsol on the mesh": -2.86}, "η_in_HSE06": 0.74}, {"nucleus": "²⁷Al", "count": 1, "place_Å": "0.69 -0.40 -2.10", "from_the_nearest_atom_with_the_most_spin_Å": 2.82, "neighbours": "3 N at 1.91 to 1.93 Å", "spin_on_each_atom": {"HSE06": 0.246, "DD-PBE0": 0.246, "r²SCAN": 0.246, "PBEsol": 0.235, "PBEsol on the mesh": 0.235}, "spin_in_its_sphere_in_HSE06": {"s": 0.027, "p": 0.048, "d": 0.012}, "isotropic_a_MHz": {"HSE06": 125, "DD-PBE0": 124, "r²SCAN": 127, "PBEsol": 117, "PBEsol on the mesh": 117}, "axial_b_MHz": {"HSE06": 9.2, "DD-PBE0": 9.17, "r²SCAN": 9.22, "PBEsol": 8.27, "PBEsol on the mesh": 8.18}, "principal_values_in_HSE06_MHz": [143, 118, 113], "axis_of_b_in_HSE06": "-0.22 0.13 0.97", "quadrupole_coupling_eQVzz/h_MHz": {"HSE06": 3.81, "DD-PBE0": 3.81, "r²SCAN": 3.7, "PBEsol": 3.82, "PBEsol on the mesh": 3.73}, "η_in_HSE06": 0.31}, {"nucleus": "²⁷Al", "count": 2, "place_Å": "3.81 3.20 0.36", "from_the_nearest_atom_with_the_most_spin_Å": 5.3, "neighbours": "4 N at 1.86 to 1.90 Å", "spin_on_each_atom": {"HSE06": 0.01, "DD-PBE0": 0.01, "r²SCAN": 0.01, "PBEsol": 0.011, "PBEsol on the mesh": 0.011}, "spin_in_its_sphere_in_HSE06": {"s": 0.003, "p": 0.004, "d": 0.001}, "isotropic_a_MHz": {"HSE06": 13.0, "DD-PBE0": 13.1, "r²SCAN": 14.1, "PBEsol": 14.7, "PBEsol on the mesh": 14.8}, "axial_b_MHz": {"HSE06": 0.89, "DD-PBE0": 0.9, "r²SCAN": 0.95, "PBEsol": 0.91, "PBEsol on the mesh": 0.9}, "principal_values_in_HSE06_MHz": [14.8, 12.2, 12.0], "axis_of_b_in_HSE06": "0.84 0.30 0.45", "quadrupole_coupling_eQVzz/h_MHz": {"HSE06": 2.25, "DD-PBE0": 2.25, "r²SCAN": 2.2, "PBEsol": 2.17, "PBEsol on the mesh": 2.15}, "η_in_HSE06": 0.83}, {"nucleus": "¹⁴N", "count": 1, "place_Å": "-0.89 0.51 -2.71", "from_the_nearest_atom_with_the_most_spin_Å": 2.95, "neighbours": "4 Al at 1.90 to 1.93 Å", "spin_on_each_atom": {"HSE06": 0.058, "DD-PBE0": 0.058, "r²SCAN": 0.06, "PBEsol": 0.056, "PBEsol on the mesh": 0.055}, "spin_in_its_sphere_in_HSE06": {"s": 0.008, "p": 0.03}, "isotropic_a_MHz": {"HSE06": 12.3, "DD-PBE0": 12.3, "r²SCAN": 13.3, "PBEsol": 10.9, "PBEsol on the mesh": 11.1}, "core's_part_of_a_in_HSE06_MHz": -0.96, "axial_b_MHz": {"HSE06": 1.09, "DD-PBE0": 1.09, "r²SCAN": 1.14, "PBEsol": 0.98, "PBEsol on the mesh": 0.94}, "principal_values_in_HSE06_MHz": [14.5, 11.4, 11.1], "axis_of_b_in_HSE06": "0.52 -0.30 0.80", "quadrupole_coupling_eQVzz/h_MHz": {"HSE06": 0.33, "DD-PBE0": 0.33, "r²SCAN": 0.36, "PBEsol": 0.37, "PBEsol on the mesh": 0.36}, "η_in_HSE06": 0.01}, {"nucleus": "¹⁴N", "count": 4, "place_Å": "-0.89 -3.13 -0.22", "from_the_nearest_atom_with_the_most_spin_Å": 3.56, "neighbours": "4 Al at 1.87 to 1.93 Å", "spin_on_each_atom": {"HSE06": 0.056, "DD-PBE0": 0.056, "r²SCAN": 0.058, "PBEsol": 0.056, "PBEsol on the mesh": 0.056}, "spin_in_its_sphere_in_HSE06": {"s": 0.008, "p": 0.029}, "isotropic_a_MHz": {"HSE06": 11.3, "DD-PBE0": 11.3, "r²SCAN": 12.4, "PBEsol": 10.6, "PBEsol on the mesh": 10.9}, "core's_part_of_a_in_HSE06_MHz": -0.94, "axial_b_MHz": {"HSE06": 1.2, "DD-PBE0": 1.2, "r²SCAN": 1.27, "PBEsol": 1.15, "PBEsol on the mesh": 1.13}, "principal_values_in_HSE06_MHz": [13.7, 10.2, 10.1], "axis_of_b_in_HSE06": "0.33 0.94 0.05", "quadrupole_coupling_eQVzz/h_MHz": {"HSE06": -0.17, "DD-PBE0": -0.16, "r²SCAN": -0.16, "PBEsol": -0.17, "PBEsol on the mesh": -0.15}, "η_in_HSE06": 0.49}, {"nucleus": "²⁷Al", "count": 1, "place_Å": "-0.87 0.50 -4.61", "from_the_nearest_atom_with_the_most_spin_Å": 4.84, "neighbours": "4 N at 1.89 to 1.90 Å", "spin_on_each_atom": {"HSE06": 0.008, "DD-PBE0": 0.009, "r²SCAN": 0.009, "PBEsol": 0.009, "PBEsol on the mesh": 0.009}, "spin_in_its_sphere_in_HSE06": {"s": 0.002, "p": 0.003, "d": 0.001}, "isotropic_a_MHz": {"HSE06": 7.96, "DD-PBE0": 8.0, "r²SCAN": 8.46, "PBEsol": 7.88, "PBEsol on the mesh": 8.55}, "axial_b_MHz": {"HSE06": 0.71, "DD-PBE0": 0.71, "r²SCAN": 0.74, "PBEsol": 0.65, "PBEsol on the mesh": 0.66}, "principal_values_in_HSE06_MHz": [9.37, 7.3, 7.21], "axis_of_b_in_HSE06": "-0.24 0.14 0.96", "quadrupole_coupling_eQVzz/h_MHz": {"HSE06": 1.75, "DD-PBE0": 1.75, "r²SCAN": 1.78, "PBEsol": 1.84, "PBEsol on the mesh": 1.81}, "η_in_HSE06": 0.04}, {"nucleus": "²⁷Al", "count": 1, "place_Å": "0.70 -0.40 2.83", "from_the_nearest_atom_with_the_most_spin_Å": 3.05, "neighbours": "4 N at 1.86 to 1.93 Å", "spin_on_each_atom": {"HSE06": 0.048, "DD-PBE0": 0.048, "r²SCAN": 0.048, "PBEsol": 0.047, "PBEsol on the mesh": 0.047}, "spin_in_its_sphere_in_HSE06": {"s": -0.001, "p": 0.002, "d": 0.006}, "isotropic_a_MHz": {"HSE06": -5.12, "DD-PBE0": -4.94, "r²SCAN": -5.58, "PBEsol": -1.76, "PBEsol on the mesh": -1.89}, "axial_b_MHz": {"HSE06": 1.29, "DD-PBE0": 1.29, "r²SCAN": 1.28, "PBEsol": 1.34, "PBEsol on the mesh": 1.32}, "principal_values_in_HSE06_MHz": [-6.43, -6.39, -2.54], "axis_of_b_in_HSE06": "-0.03 0.02 1.00", "quadrupole_coupling_eQVzz/h_MHz": {"HSE06": 3.69, "DD-PBE0": 3.68, "r²SCAN": 3.48, "PBEsol": 3.36, "PBEsol on the mesh": 3.35}, "η_in_HSE06": 0.78}], "agreement_between_methods": {"about": "Each is against HSE06. The overlap is 1 − Σ|s − s′|/Σ(|s| + |s′|) over all atoms, and is 1 where their spins are the same. The counts and the mean are over the shells above that have a principal value of 5 MHz or more in HSE06, and the mean is of the changes' sizes, in the principal value whose axis lies nearest to that of HSE06's largest. DD-PBE0 has nearly HSE06's share of exact exchange in this host, so their agreement is little test.", "DD-PBE0": {"overlap_of_the_atoms'_spins": 1.0, "shells_with_the_same_sign_of_a": "8 of 8", "same_strongest_shell": true, "mean_change_in_the_largest_principal_value_percent": 1}, "r²SCAN": {"overlap_of_the_atoms'_spins": 0.99, "shells_with_the_same_sign_of_a": "8 of 8", "same_strongest_shell": true, "mean_change_in_the_largest_principal_value_percent": 27}, "PBEsol": {"overlap_of_the_atoms'_spins": 0.97, "shells_with_the_same_sign_of_a": "8 of 8", "same_strongest_shell": true, "mean_change_in_the_largest_principal_value_percent": 18}}, "host_crystal": {"space_group": "P6_3mc", "primitive_cell_Å": ["3.1071 0.0000 0.0000", "-1.5536 2.6908 0.0000", "0.0000 0.0000 4.9789"], "supercell_matrix": [[-4, 0, 0], [1, -2, 2], [2, 5, 0]], "nearest_image_Å": 12.4}, "run_times": ["a rough start in PBEsol or PBEsol+U, an HSE06 relaxation, and the couplings in HSE06 and then in the three other methods, and in PBEsol on a mesh, in VASP (159 atoms): 3,177 s on 16 vCPUs (AMD EPYC).", "a rough start in PBEsol or PBEsol+U and an HSE06 relaxation of the other state, in VASP (159 atoms): 5,736 s on 16 vCPUs (AMD EPYC)."]}